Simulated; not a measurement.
{"what": "The passage of one Mn atom through graphene with a trivacancy.", "series": ["Metals through graphene with a trivacancy (the metal changes)", "Mn through openings in graphene (the opening changes)"], "method": "Plane-wave PAW DFT in our DFT code, with a smooth cutoff about 480 eV, Gaussian smearing of 0.05 eV, a dipole correction and a search for lower electronic states at each minimum and top. Structures, and every value that names no other method, are from r²SCAN+rVV10 on a shifted 2×2 k-mesh, at its own lattice constant. The values of HSE06+rVV10, rev-vdW-DF2, RPBE are single points at those structures, and not their own minima or saddles. HSE06's rVV10 has our DFT code's own fitted damping. RPBE has no dispersion. Each value under energies includes the change that r²SCAN+rVV10 gave on a shifted 4×4 k-mesh. The periodic cell is neutral, with one guest, and the sheet free-standing, with no substrate, metal film or field. Energies are static, with no zero-point or thermal terms, and with collinear spin and no spin–orbit coupling.", "search": "The learned potential PET-MAD-S 1.6 proposed the structures: it dropped the atom on up to ten spots of each face (or of one, where they're alike) and put it at 16 random places in the sheet, all within 2.9 Å of the defect's middle. The minima and tops given here were then relaxed in r²SCAN+rVV10, with every atom free and the cell fixed, the tops by a climbing elastic band. The atom was also dropped into the widest channel in r²SCAN+rVV10 itself. The path is the lowest over all those hops, which may be joined through copies by symmetry. Hops that looked far lower than the highest weren't climbed. No path was tried on which the atom stays behind in place of one of the sheet's, so a lower route may exist.", "lab_check": "The barriers are unchecked, as we found no measured one for a metal's passage through a known opening. Against related measurements, mostly on supported sheets or bulk crystals, r²SCAN+rVV10 missed two of our marks. Taking a top under the free atom's energy plus 0.3 eV as passable, it gave 4 of 5 reported outcomes (3 of them inferred with DFT's help), but not the only one that was blocked, Au at bilayer silica. For K on graphene it gave a binding 46% (0.46 eV) stronger, and a height just over 7% lower, than those on graphite, against marks of 25% and 7%. It met our marks on 6 bond lengths in graphene's holes (1.2% off on average; 4 are EXAFS fits of N-doped carbon powders) and on adatoms' sites and magnetism (5 of 6 right, but not Co's site).", "known_errors": "The search can miss a lower path or minimum. A second one, with other random starts and twice the effort, moved 5 of 58 random cases' barriers by over 0.1 eV: one down by 0.4 eV (53%), and four up by 8 to 14%. Another learned potential led DFT to a barrier over 0.1 eV lower in 2 of 27 (by 4 to 5%), and to such a deeper minimum in 1 of 28 (by 7% of its binding). Cells about twice as large moved 10 barriers by 0.05 eV on average (1.5% of their mean, but 45% of the smallest), and their binding energies by up to 7%, though the cases that depend most on the k-mesh weren't among them. In 4 cases VASP, on the same structures, differed by up to 0.02 eV in the barrier (at most 8%) and up to 0.13 eV in the binding energy (29% of that one).", "definitions": "A minimum counts if the guest has pulled none of the sheet's atoms from its place and lies within 3.7 Å of the defect's axis, or else only where no other was found. A landing is the lowest such one that an atom dropped from that side relaxed into, which can lie within the sheet, or at which the proposed paths stopped at over 0.5 Å from the middle on that side, if the way from there has the same top. A barrier is the path's top over that landing, so it leaves out the energy to get away again afterwards. The binding energy is the free atom's and the empty sheet's, less that of the deepest minimum that counts, which needn't lie on the path. A height is over the sheet's middle plane, as that lies about the atom. The solid metal is Mn started in its antiferromagnetic γ form, which in r²SCAN+rVV10 slides to bcc.", "empty_sheet": {"cell": "C69", "unstrained_lattice_constant_A": 2.455, "faces_are_alike": true, "widest_straight_channel_radius_to_the_nuclei_A": 1.91, "buckling_A": 0.0, "cell_moment_muB": {"r²SCAN+rVV10": 1.0, "HSE06+rVV10": 1.0, "rev-vdW-DF2": 1.0, "RPBE": 1.0}, "about_the_moments": "On the finer k-mesh r²SCAN+rVV10 gives the cell 0.5 μB, so these moments, and the splitting of any levels, come partly from the coarser one.", "work_function_of_the_upper_face_eV": 4.8, "about": "This is the lowest form that was found from starts near the plain cut. One whose atoms have hopped to other sites could be lower.", "largest_move_as_the_opening_relaxed_A": 0.47}, "free_atom_moment_muB": {"r²SCAN+rVV10": 5.0, "HSE06+rVV10": 5.0, "rev-vdW-DF2": 5.0, "RPBE": 5.0}, "outcome": "From above the atom relaxes as far as it does from below, so no barrier was found on the way in. What holds it back is the depth of its minimum. In r²SCAN+rVV10 the opening holds the atom 5.4 eV more tightly than the perfect sheet does, so getting away costs more than passing.", "energies": {"barrier_from_above_eV": {"r²SCAN+rVV10": 0.0}, "binding_energy_eV": {"r²SCAN+rVV10": 5.8, "HSE06+rVV10": 5.34, "rev-vdW-DF2": 5.54, "RPBE": 4.67}, "deepest_minimum_over_the_solid_metal_eV": {"r²SCAN+rVV10": -2.35}, "deepest_minimum_over_an_adatom_on_the_perfect_sheet_eV": {"r²SCAN+rVV10": -5.39, "HSE06+rVV10": -5.31, "rev-vdW-DF2": -5.34, "RPBE": -4.9}}, "agreement": {"binding_energy": "The 4 functionals span 1.13 eV (19% of r²SCAN+rVV10's value), and agree on the sign."}, "landing_from_above": {"height_A": -0.02, "nearest_neighbours_A": {"C": [1.87, 1.98, 2.02]}, "guest_hirshfeld_moment_muB": 3.65, "guest_bader_charge_e": 1.3, "sheet_bonds_opened": ["C–C from 1.84 to 2.54 Å"], "largest_move_of_a_sheet_atom_A": 0.44, "cell_moment_muB": {"r²SCAN+rVV10": 3.0, "HSE06+rVV10": 3.0, "rev-vdW-DF2": 3.0, "RPBE": 3.0}, "work_function_of_the_upper_face_eV": 4.39}, "structures": {"about": "Cartesian positions in Å, from r²SCAN+rVV10, of the guest and of 24 of the sheet's atoms about its way.", "cell": [[14.728, 0.0, 0.0], [-7.364, 12.755, 0.0], [0.0, 0.0, 14.0]], "empty": ["C -1.23 2.19 0.00", "C 0.00 1.60 0.00", "C -1.24 3.63 0.00", "C 1.39 -1.63 0.00", "C 2.46 -2.60 0.00", "C 2.37 -0.11 0.00", "C 3.69 -0.62 0.00", "C 1.23 2.19 0.00", "C 2.40 1.37 0.00", "C 0.00 4.33 0.00", "C 1.24 3.63 0.00", "C 3.74 -2.02 0.00", "C 3.64 2.16 0.00", "C -3.69 -0.61 0.00", "C -2.44 -4.03 0.00", "C -1.20 -4.69 0.00", "C -3.74 -2.02 0.00", "C -2.46 -2.60 0.00", "C -2.38 -0.10 0.00", "C -3.65 2.17 0.00", "C -2.40 1.37 0.00", "C 0.00 -3.87 0.00", "C -1.38 -1.64 0.00", "C 0.00 -2.23 0.00"], "landing_from_above": ["Mn -0.46 -0.35 -0.03", "C -1.24 2.33 -0.04", "C -0.06 1.59 -0.03", "C -1.24 3.73 -0.03", "C 1.29 -1.92 0.01", "C 2.47 -2.67 0.01", "C 2.45 0.05 0.01", "C 3.67 -0.60 0.01", "C 1.16 2.25 -0.01", "C 2.38 1.47 0.01", "C 0.00 4.41 -0.02", "C 1.21 3.68 0.00", "C 3.72 -2.01 0.01", "C 3.64 2.21 0.01", "C -3.62 -0.54 -0.02", "C -2.45 -4.13 0.03", "C -1.21 -4.82 0.03", "C -3.66 -1.97 0.00", "C -2.44 -2.71 0.02", "C -2.41 0.20 -0.03", "C -3.70 2.29 -0.04", "C -2.48 1.60 -0.04", "C 0.03 -4.11 0.02", "C -1.22 -2.05 0.02", "C 0.04 -2.66 0.02"]}, "run_times": ["relaxation with r²SCAN+rVV10 in our DFT code (2 atoms): 4 s on 8 vCPUs (AMD EPYC).", "starting structures, relaxed by the learned potential PET-MAD-S 1.6 (69 atoms): 50 s on 4 vCPUs (AMD EPYC).", "r²SCAN+rVV10 relaxations in our DFT code, with searches for lower electronic states, 24 runs (69 to 70 atoms): 84 to 684 s each on 16 vCPUs (AMD EPYC, Intel Xeon).", "a search for resting places and paths, by the learned potential PET-MAD-S 1.6 (70 atoms): 180 s on 8 vCPUs (AMD EPYC).", "single points in our DFT code, with searches for lower electronic states, by r²SCAN+rVV10, rev-vdW-DF2, RPBE, 3 runs (1 to 70 atoms): 38 to 533 s each on 16 vCPUs (AMD EPYC).", "HSE06+rVV10 single point in our DFT code, started from r²SCAN+rVV10's, with searches for lower electronic states, 3 runs (1 to 70 atoms): 14 to 35 s each on one H200.", "r²SCAN+rVV10 relaxation of the solid metal in our DFT code (2 atoms): 13 s on 8 vCPUs (AMD EPYC)."]}